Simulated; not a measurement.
{"formula": "ZnMnCr4Se8", "space_group": "F-43m", "property": "lattice thermal conductivity", "of": {"temperature_K": 300}, "method": {"name": "the phonons' Boltzmann equation with three-phonon, four-phonon and isotope scattering but none by spins, and wave-like tunnelling between branches, on forces from r²SCAN", "program": "The DFT code, phono3py 4.13 and FourPhonon 1.3, with our own scripts for the force constants", "known_error": "In our test of r²SCAN near 300 K on 44 crystals that are bonded in three dimensions, it lay typically 13% above single crystals' measured values and 50% above polycrystals', and one in ten was off by a factor of 2. None of those was a metal or a magnet, or held hydrogen."}, "notes": ["The conductivity is a mean over directions, for the perfect lattice as it is at 0 K, whether or not that survives to this temperature.", "The force constants were fitted to the forces in 56 randomly displaced supercells, with Born charges found by perturbation theory with PBEsol+U, on the crystal as relaxed in that, with a U of 2.8 eV on Cr and 3.9 eV on Mn.", "The forces are those of the ferromagnetic state that was calculated, at 0 K. Heat that the spins carry is left out, and so is their scattering of phonons. That scattering would lower the lattice's part, above all where the spins are disordered. In our test at 300 K, MnF₂, MnO and MnTe, and NiO and Fe₂O₃ with a U, came out at 0.7 to 1.4 times their measured conductivities, but Cr₂O₃ at 3.4 times.", "The strongest bonds set the cubic forces' share, which says little of a loosely held atom.", "The carriers' medians are weighted by the heat that each mode carries, and that of the free path needn't be the product of the other two. These medians follow whichever modes still carry the heat, so more scattering can raise them.", "Branches are counted from the lowest at each wavevector.", "The phonons' mesh has 729 wavevectors, and a listed mode's share of the heat is that of all its equivalent wavevectors together. The modes nearest Γ also stand for the longer waves that the mesh misses, so their shares, and those of the lowest frequencies, depend on the mesh.", "Tunnelling between branches is in the conductivity, and is left out of the shares of the heat and of the medians.", "The crystal is taken as perfectly ordered, and any mixing of its elements on one kind of site, as in a solid solution, would usually lower the conductivity, and greatly if their masses differ widely.", "An element's sites are numbered in the order in which the structure lists them.", "The heat capacity and the diffusivity too are the vibrations' alone.", "Wavevectors q are in the reciprocal axes of the conventional cell.", "The remaining notes are on the crystal's structure and ground state.", "r²SCAN can choose the wrong magnetic order, or give one to a crystal that really has none."], "caution": "The crystal's structure or ground state is in some doubt; see the notes after the results.", "structure": {"cell": {"a": 10.598}, "sites": [["Zn", "4a", 0, 0, 0], ["Mn", "4c", 0.25, 0.25, 0.25], ["Cr", "16e", 0.6251, 0.6251, 0.6251], ["Se", "16e", 0.3857, 0.3857, 0.3857], ["Se", "16e", 0.8656, 0.8656, 0.8656]], "relaxed_in": "r²SCAN", "starting_structure": "a guess, made by putting other elements into another crystal's structure, and relaxing or resizing it with learned potentials"}, "values": {"conductivity_W_per_m_K": 11, "isotopically_pure_conductivity_W_per_m_K": 11, "conductivity_in_100_nm_grains_W_per_m_K": 4.8, "frequency_below_which_heat_is_carried_in_100_nm_grains_cm-1": {"50%": 61, "90%": 134}, "percent_of_heat_by_the_lowest_three_branches_in_100_nm_grains": 72, "lattice_thermal_diffusivity_mm2_per_s": 6.0, "isochoric_heat_capacity_MJ_per_m3_K": 1.82, "heat_carriers": {"median_free_path_nm": 130, "median_speed_km_per_s": 2.4, "median_lifetime_ps": 40, "percent_of_heat_capacity_that_carries_half_the_heat": 0.77}, "frequency_below_which_heat_is_carried_cm-1": {"50%": 45, "90%": 95}, "percent_of_heat_by_frequency_cm-1": {"0 to 20": 16, "20 to 40": 27, "40 to 60": 27, "60 to 80": 16, "80 to 100": 4, "100 to 120": 3, "120 to 140": 2, "over 140": 4}, "percent_of_heat_by_branch": {"1": 25, "2": 36, "3": 26, "4": 1, "5": 2, "6": 1, "7 to 42": 9}, "modes_that_carry_the_most_heat": [{"branch": 3, "at": "q = (1/9, 1/9, 1/9)", "equivalent_wavevectors": 8, "frequency_cm-1": 30, "speed_km_per_s": 4.9, "lifetime_ps": 140, "percent_of_heat": 8.2}, {"branch": 1, "at": "q = (1/9, 1/9, 1/9)", "equivalent_wavevectors": 8, "frequency_cm-1": 14, "speed_km_per_s": 2.3, "lifetime_ps": 310, "percent_of_heat": 4.2}, {"branch": 2, "at": "q = (1/9, 1/9, 1/9)", "equivalent_wavevectors": 8, "frequency_cm-1": 14, "speed_km_per_s": 2.3, "lifetime_ps": 310, "percent_of_heat": 4.2}, {"branch": 1, "at": "q = (2/9, 0, 0)", "equivalent_wavevectors": 6, "frequency_cm-1": 19, "speed_km_per_s": 2.6, "lifetime_ps": 310, "percent_of_heat": 3.9}, {"branch": 2, "at": "q = (2/9, 0, 0)", "equivalent_wavevectors": 6, "frequency_cm-1": 19, "speed_km_per_s": 2.6, "lifetime_ps": 310, "percent_of_heat": 3.9}, {"branch": 2, "at": "q = (1/3, 1/9, 1/9)", "equivalent_wavevectors": 24, "frequency_cm-1": 30, "speed_km_per_s": 2.4, "lifetime_ps": 110, "percent_of_heat": 3.7}, {"branch": 3, "at": "q = (1/3, 1/9, 1/9)", "equivalent_wavevectors": 24, "frequency_cm-1": 53, "speed_km_per_s": 4.4, "lifetime_ps": 34, "percent_of_heat": 3.5}, {"branch": 2, "at": "q = (2/9, 2/9, 0)", "equivalent_wavevectors": 12, "frequency_cm-1": 27, "speed_km_per_s": 2.7, "lifetime_ps": 160, "percent_of_heat": 3.4}], "heat_capacity_weighted_anharmonic_linewidth_percent_of_frequency": 0.64, "cubic_forces_at_classical_thermal_displacements_percent_of_harmonic": 17, "four_phonon_percent_of_heat_carrying_phonons_scattering": 5, "tunnelling_percent_of_conductivity": 2}, "ground_state": {"method": "r²SCAN", "program": "dft", "energy_above_hull_meV_per_atom": 0, "magnetic_order": "ferromagnetic"}, "notes_on_the_results": {"notes": ["The conductivity would be 5% higher without four-phonon scattering, and 1% lower in the relaxation-time approximation.", "Our own correction for the longest sound waves, which phono3py's mesh samples poorly, gives 13% of the conductivity.", "The grains' walls are taken to scatter every phonon. The conductivity in grains includes 0.19 W/(m K) of tunnelling, which was calculated again with the walls' scattering added to the modes' widths.", "By the fitted force constants, the lowest optical mode at Γ is 95 cm⁻¹, with 74% of its kinetic energy on Se (41% on Se1 and 33% on Se2) and 26% on Cr; and the lowest mode of the waves that double the cell, at L, is 51 cm⁻¹, moving the atoms mostly across the wavevector, with 69% of its kinetic energy on Se (37% on Se1 and 32% on Se2) and 22% on Cr. A mode can be low because its atoms are heavy, so these shares needn't show which atom is held most loosely.", "A separate calculation of its harmonic spectrum, by frozen waves, found no imaginary mode at its own wavevectors.", "The remaining notes are on the crystal's structure and ground state.", "The gap depends on the magnetic order: on the k-points of the final runs in r²SCAN, an order with opposed spins at +9.5 meV per Mn or Cr atom has a gap about 0.4 eV wider than the given order's.", "Without a U, the gap in r²SCAN of a compound with moments on an open d shell can be several times too narrow."]}, "run_times": {"this_property": ["Drawing of randomly displaced supercells: 1 s on 4 vCPUs (AMD EPYC).", "r²SCAN single point, 60 runs (spin-polarised): from 22 s (42 atoms, 9 k-points) to 1.7 min (70 atoms, 12 k-points) on 16 vCPUs (AMD EPYC), summing to 52 min.", "PBEsol+U single point, 14 runs (14 atoms, spin-polarised): from 5 s (16 k-points, light settings) to 21 s (3×3×3 k-mesh) on 4 vCPUs (AMD EPYC), summing to 3.1 min.", "PBEsol+U search for the lowest filling of the orbitals, 2 runs (14 atoms, 2×2×2 k-mesh, spin-polarised, light settings): 5 to 11 s each on 4 vCPUs (AMD EPYC).", "PBEsol+U relaxation (14 atoms, 4×4×4 k-mesh, spin-polarised, 5 steps): 22 s on 4 vCPUs (AMD EPYC).", "PBEsol+U single point with band energies, 3 runs (14 atoms, 5×5×5 k-mesh, spin-polarised): from 15 s (bands at 6 k-points) to 34 s (bands at 33 k-points) on 4 vCPUs (AMD EPYC), summing to 73 s.", "PBEsol+U DFPT permittivity and Born charges with their ground state (14 atoms, 5×5×5 k-mesh, further k-points of its own for the field's response, spin-polarised): 48 s on 16 vCPUs (AMD EPYC).", "phono3py and FourPhonon, phonon Boltzmann transport with three-phonon scattering and randomly sampled four-phonon processes, after a fit of force constants to given forces (14 atoms, 729 three-phonon q-points): 96 s on 16 vCPUs (AMD EPYC).", "Together these used 15 vCPU-hours."]}}